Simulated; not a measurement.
{"formula": "TlNpO2(CO3)", "space_group": "P6_3/mmc", "property": "relaxed structure and formation energy", "method": {"name": "r²SCAN", "program": "dft", "known_error": "On compounds of Pa to Cm in our tests, with or without rVV10, it missed over 50 measured formation enthalpies by 0.07 to 0.08 eV per atom and 147 volumes by 2.2% on average."}, "notes": ["A learned potential took the relaxation's first steps, and DFT finished it. No distortion of lower symmetry was looked for, except any that an order of spins or orbitals brings, so the crystal may be unstable against one.", "The values with spin–orbit coupling rest on a further run, with no atom moved and the spins started along c. All the others leave it out. With Pa to Cm we haven't tested the coupling's effect on the formation energy against measurement, and it can differ much between functionals and between programs.", "The hull is built from a list of measured and predicted phases of these elements, in the same method. Most of those were relaxed by a learned potential and then loosely by DFT, which in a few left the potential's cell as it was.", "In our tests the cohesive energies of Th to Cm missed by up to 1 eV per atom.", "Without spin–orbit coupling, which lowers free atoms of Tl, Pb, Bi and Po, the cohesive energy is too high.", "A label such as O1 counts that element's sites, in the structure's order.", "Our list of phases has no other structure of this formula, so none was compared.", "A partly filled 5f shell has several states in r²SCAN, and a calculation can end in one that is up to 0.1 eV per atom above the lowest, with another gap and another ranking of the magnetic orders.", "The moments on neptunium are the spins alone, without the orbital moment, which opposes the spin and is usually as large or larger. The real moments on neptunium, and their order, may be quite different, or they may vanish.", "Neptunium has no stable isotope, so this crystal is radioactive.", "Its gap is called direct or indirect in the zone of the magnetic cell, which is twice as large as the crystal's primitive cell and folds its bands. r²SCAN puts the filled 5f levels of neptunium too high and the empty ones too low, so the real gap may be much wider than r²SCAN's, as it was by 1.5 to 2 eV in our tests of three dioxides.", "r²SCAN can choose the wrong magnetic order, or give one to a crystal that really has none."], "caution": "Some of these results are doubtful; see the notes after them.", "values": {"formation_energy_eV_per_atom": -2.245, "energy_above_hull_meV_per_atom": 0, "cohesive_energy_eV_per_atom": 5.78, "band_gap_eV": 1.73, "gap_is_direct": false, "least_direct_gap_eV": 1.79, "density_g_per_cm3": 7.26, "volume_Å3_per_atom": 15.25, "magnetic_order": "antiferromagnetic", "kind_of_order_is_decided_in_this_method": false, "net_moment_μB_per_formula_unit": 0.0, "formation_energy_with_spin_orbit_eV_per_atom": -2.22, "band_gap_with_spin_orbit_eV": 1.64, "dimensions_of_bonding": 3, "is_polar": false, "nearest_neighbours_Å": {"C–O": 1.28, "Np–O": 1.82, "Tl–O": 3.08}, "neighbours": {"Tl": "12 O (6 at 3.08 and 6 at 3.16 Å) [TlO₁₂ icosahedron]", "Np": "8 O (2 at 1.82 and 6 at 2.57 Å, the nearest two 180° apart) [distorted NpO₈ hexagonal bipyramid]", "C": "3 O at 1.28 Å", "O1": "1 Np at 1.82 Å and 3 Tl at 3.08 Å", "O2": "1 C at 1.28 Å, 2 Np at 2.57 Å and 2 Tl at 3.16 Å"}, "shortest_distances_of_other_pairs_Å": {"Tl–Np": 3.99}, "lowest_mixture_of_other_formulas": [{"formula": "Tl4NpO2(CO3)3", "space_group": "C2/c", "share_of_atoms": 0.594, "formation_energy_eV_per_atom": -1.673, "structure_is_by_analogy": true}, {"formula": "NpO2(CO3)", "space_group": "Imm2", "share_of_atoms": 0.219, "formation_energy_eV_per_atom": -2.336, "structure_is_by_analogy": true}, {"formula": "NpO2", "space_group": "Fm-3m", "share_of_atoms": 0.188, "formation_energy_eV_per_atom": -3.689, "structure_is_from": "the Materials Project"}], "energy_above_that_mixture_meV_per_atom": -49}, "structure": {"cell": {"a": 5.121, "c": 10.743}, "sites": [["Tl", "2a", 0, 0, 0], ["Np", "2c", "1/3", "2/3", 0.25], ["C", "2d", "1/3", "2/3", 0.75], ["O", "4f", "1/3", "2/3", 0.0805], ["O", "6h", 0.8114, 0.6228, 0.25]], "relaxed_in": "r²SCAN", "before_relaxation": {"source": "a guess, made by putting other elements into another crystal's structure, and relaxing or resizing it with learned potentials", "space_group": "P6_3/mmc", "cell": {"a": 5.069, "c": 11.188}, "sites": [["Tl", "2a", 0, 0, 0], ["Np", "2c", "1/3", "2/3", 0.25], ["C", "2d", "1/3", "2/3", 0.75], ["O", "4f", "1/3", "2/3", 0.0855], ["O", "6h", 0.8133, 0.6266, 0.25]]}}, "notes_on_the_results": {"notes": ["Through its 12 O, Tl shares faces with 2 Tl and 6 Np, edges with 6 Tl, and corners with 6 C. Through its 8 O, Np shares faces with 6 Tl, edges with 3 C, and corners with 6 Np. Through its 3 O, C shares edges with 3 Np, and corners with 6 Tl.", "The formation energy is relative to hcp Tl, α-Np, graphite and O₂ molecules.", "The relaxed crystal is itself among the listed phases, one built by analogy with a form of KPuCO₅.", "The magnetic order is undecided, since the lowest states are too close to rank with confidence.", "The gap depends on the order: in r²SCAN and on the same k-points, another state, with a net moment of 2.0 μB per formula unit, has a gap that is 0.12 eV narrower.", "In its magnetic order, a distortion strains the crystal by up to 0.4% and shifts atoms by up to 0.03 Å, which is averaged out in the structure that is given."]}, "run_times": {"relaxation_and_ground_state": ["The learned potential PET-OMat, first guess at the structure, which DFT may not use (16 atoms): 8 s on 4 vCPUs (AMD EPYC).", "r²SCAN single point, 8 runs (16 atoms): from 14 s (108 k-points, light settings) to 67 s (108 k-points, spin-polarised, light settings) on 4 vCPUs (Intel Xeon), summing to 5.0 min.", "r²SCAN single point, 14 runs (spin-polarised): from 7 s to 3.0 min (both of those: 32 atoms, 72 k-points, light settings) on 16 vCPUs, summing to 11 min.", "r²SCAN relaxation, 7 runs (spin-polarised): from 17 s (16 atoms, 500 k-points, 2 steps) to 5.8 min (32 atoms, 96 k-points, 2 steps) on 16 vCPUs, summing to 17 min.", "r²SCAN single point with band energies, 3 runs (32 atoms, spin-polarised): from 25 s (15 k-points, bands at 11 k-points) to 2.5 min (96 k-points, bands at 54 k-points) on 16 vCPUs, summing to 4.9 min.", "r²SCAN+SOC single point with band energies (32 atoms, 15 k-points, bands at 11 k-points): 9.0 min on 16 vCPUs (Intel Xeon).", "Together these used 12 vCPU-hours."]}}